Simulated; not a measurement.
{"material": "Zn(0001) on ZrN(110) (rock salt structure)", "family": "metal films on conducting carbides and nitrides", "design": {"metal": "Zn(0001)", "substrate": "ZrN(110)"}, "interface": "Zn(0001) on ZrN(110) (rock salt structure)", "metal_structure": "hcp", "model": "A clean film on a clean face, at 0 K. It is strained to a common cell with at least six of its atoms to a layer, and never to a smaller one or a multiple of that, even where the two lattices match, so it usually meets the face at many different sites. The work of adhesion is the work to part them, or twice the metal's surface energy if that is less. The contact angle follows from it by the Young–Dupré equation.", "method": "r²SCAN+rVV10 with PAW at 450 eV, in the DFT code. The learned potential PET-MAD searched for the face's reconstruction and the film's placing, and DFT relaxed the lowest that it found, with the ceramic's lower half held and the film's outer layers rigid. There is no dipole correction. Each material's crystal and surface energy, and an insulator's band edges, were calculated once beforehand, and aren't among this design's timed runs.", "check_against_measurements": {"summary": "The work of adhesion was compared with published wetting, mostly read at second hand (Samsonov 1980, Xiao 1996, Nicholas 1998, Frage 2002, and others). Nearly all is of liquid drops, whose works were divided by 0.78, the median ratio of the liquids' measured tensions to the calculated surface energies. Only six pairs on these crystals were scored, too few for a verdict. Changes between Ag, Cu, Co and Ni on TiN were 0.89 J/m² off, against 1.68 for predicting none. The one change of substrate was 2.7 J/m² off, against a single doubtful angle for Co on ZrN, so the least change is supported only for a change of metal. On TiN and TiC, Ag, Cu, Co and Sn came out 0.5 to 1.2 J/m² too high. Pairs that reacted in the laboratory or were disputed were left out, though some are allowed here, such as Co on TiC. The angle was not scored, and the height is unchecked. Those six are all on the rock salt structure. Two that were found later, Cu on Mo₂C and Ag on Ti₂SnC, were missed by 0.1 and 0.2 J/m². The second was calculated to wet fully, so its value is just twice silver's surface energy. The other structures are unchecked, as are films of Sb, Bi and compounds.", "properties": {"work of adhesion": {"bar": "missed, with an error in a change of 1.30 J/m² where at most 0.45 was allowed, on 4 independent changes where 8 were needed", "least_change_taken_as_resolved": "1.5 J/m²"}}}, "work_of_adhesion_J_per_m2": 1.15, "work_to_part_J_per_m2": 2.31, "work_to_part_before_sides_relax_J_per_m2": 2.68, "work_to_part_by_PET_MAD_J_per_m2": 2.01, "given_back_as_sides_relax_J_per_m2": {"film": 0.28, "ceramic": 0.09}, "contact_angle_degrees": 0, "metal_surface_energy_J_per_m2": 0.58, "ceramic_surface_energy_mean_of_both_faces_J_per_m2": 3.06, "first_layer_above_highest_ceramic_atom_angstrom": 2.31, "first_layer_to_nearest_ceramic_atom": {"Zn–Zr": {"least_angstrom": 2.79, "mean_angstrom": 2.99, "film_atoms": 10, "film_atoms_near_the_least": 9, "near_means_within_angstrom": 0.35}, "Zn–N": {"least_angstrom": 2.12, "mean_angstrom": 3.0, "film_atoms": 10, "film_atoms_near_the_least": 4, "near_means_within_angstrom": 0.35}}, "in_the_top_angstrom_of_a_cell_of_the_bare_face": "1 N and 1 Zr", "area_angstrom2": 59.3, "film_principal_strains": [0.0096, -0.0108], "angle_as_laid_between_film_shortest_in_plane_bond_and_face_shortest_repeat_degrees": 0.0, "k_mesh": [6, 2, 1], "structure_relaxed_by_PET_MAD": {"cell_angstrom": [[0.0, 4.577, 0.0], [-12.946, 0.0, 0.0], [0.0, 0.0, 28.638]], "elements": ["Zr", "Zr", "Zr", "Zr", "N", "N", "N", "N", "Zr", "Zr", "Zr", "Zr", "N", "N", "N", "N", "Zr", "Zr", "Zr", "Zr", "N", "N", "N", "N", "Zr", "Zr", "Zr", "Zr", "N", "N", "N", "N", "Zr", "Zr", "Zr", "Zr", "N", "N", "N", "N", "Zr", "Zr", "Zr", "Zr", "N", "N", "N", "N", "Zn", "Zn", "Zn", "Zn", "Zn", "Zn", "Zn", "Zn", "Zn", "Zn", "Zn", "Zn", "Zn", "Zn", "Zn", "Zn", "Zn", "Zn", "Zn", "Zn", "Zn", "Zn", "Zn", "Zn", "Zn", "Zn", "Zn", "Zn", "Zn", "Zn", "Zn", "Zn", "Zn", "Zn", "Zn", "Zn", "Zn", "Zn", "Zn", "Zn"], "positions_angstrom": [[-8.09, 2.29, 5.529], [-4.854, 2.29, 5.529], [-1.617, 2.29, 5.529], [-11.327, 2.29, 5.529], [-8.091, 0.0, 5.5], [-4.854, 0.0, 5.5], [-1.617, 0.0, 5.5], [-11.327, 0.0, 5.5], [-9.708, 0.001, 6.931], [-6.472, 0.001, 6.931], [-3.235, 0.001, 6.931], [-12.945, 0.001, 6.931], [-9.709, 2.29, 6.994], [-6.472, 2.29, 6.994], [-3.236, 2.29, 6.994], [-12.945, 2.29, 6.994], [-8.091, 2.289, 8.634], [-4.855, 2.289, 8.634], [-1.618, 2.289, 8.634], [-11.328, 2.289, 8.634], [-8.091, 0.0, 8.634], [-4.855, 0.0, 8.634], [-1.618, 0.0, 8.634], [-11.328, 0.0, 8.634], [-9.72, -0.001, 10.307], [-6.488, 0.005, 10.276], [-3.232, 0.004, 10.268], [0.007, -0.001, 10.301], [-9.724, 2.287, 10.281], [-6.48, 2.293, 10.246], [-3.234, 2.292, 10.242], [0.019, 2.286, 10.277], [-8.085, 2.292, 11.926], [-4.859, 2.299, 11.903], [-1.633, 2.291, 11.92], [-11.331, 2.283, 12.001], [-8.11, 0.001, 11.947], [-4.863, 0.007, 11.907], [-1.611, -0.001, 11.931], [-11.327, -0.007, 11.975], [-9.7, -0.009, 13.555], [-6.475, 0.017, 13.479], [-3.253, 0.014, 13.455], [-12.979, -0.007, 13.524], [-9.672, 2.28, 13.409], [-6.446, 2.301, 13.362], [-3.258, 2.297, 13.354], [-12.99, 2.274, 13.399], [-4.794, 4.593, 15.937], [-3.401, 6.868, 15.428], [-7.493, 4.624, 16.094], [-6.118, 6.88, 15.432], [-9.948, 4.242, 16.407], [-8.759, 6.806, 15.289], [-12.465, 4.29, 16.32], [-11.191, 6.502, 16.134], [-14.979, 4.592, 16.014], [-13.649, 6.786, 15.376], [-6.026, 4.922, 18.42], [-4.761, 7.18, 17.884], [-8.59, 4.96, 18.512], [-7.361, 7.196, 17.964], [-11.244, 4.987, 18.542], [-9.906, 7.226, 18.503], [-13.877, 4.956, 18.48], [-12.57, 7.236, 18.448], [-3.484, 4.913, 18.392], [-15.105, 7.185, 17.883], [-4.762, 4.188, 20.767], [-3.467, 6.477, 20.767], [-7.351, 4.188, 20.767], [-6.057, 6.477, 20.767], [-9.94, 4.188, 20.767], [-8.646, 6.477, 20.767], [-12.53, 4.188, 20.767], [-11.235, 6.477, 20.767], [-15.119, 4.188, 20.767], [-13.824, 6.477, 20.767], [-6.056, 4.951, 23.138], [-4.762, 7.24, 23.138], [-8.646, 4.951, 23.138], [-7.351, 7.24, 23.138], [-11.235, 4.951, 23.138], [-9.94, 7.24, 23.138], [-13.824, 4.951, 23.138], [-12.53, 7.24, 23.138], [-3.467, 4.951, 23.138], [-15.119, 7.24, 23.138]]}, "structure_relaxed_by_DFT": {"cell_angstrom": [[0.0, 4.577, 0.0], [-12.946, 0.0, 0.0], [0.0, 0.0, 28.638]], "elements": ["Zr", "Zr", "Zr", "Zr", "N", "N", "N", "N", "Zr", "Zr", "Zr", "Zr", "N", "N", "N", "N", "Zr", "Zr", "Zr", "Zr", "N", "N", "N", "N", "Zr", "Zr", "Zr", "Zr", "N", "N", "N", "N", "Zr", "Zr", "Zr", "Zr", "N", "N", "N", "N", "Zr", "Zr", "Zr", "Zr", "N", "N", "N", "N", "Zn", "Zn", "Zn", "Zn", "Zn", "Zn", "Zn", "Zn", "Zn", "Zn", "Zn", "Zn", "Zn", "Zn", "Zn", "Zn", "Zn", "Zn", "Zn", "Zn", "Zn", "Zn", "Zn", "Zn", "Zn", "Zn", "Zn", "Zn", "Zn", "Zn", "Zn", "Zn", "Zn", "Zn", "Zn", "Zn", "Zn", "Zn", "Zn", "Zn"], "positions_angstrom": [[-8.09, 2.29, 5.529], [-4.854, 2.29, 5.529], [-1.617, 2.29, 5.529], [-11.327, 2.29, 5.529], [-8.091, 0.0, 5.5], [-4.854, 0.0, 5.5], [-1.617, 0.0, 5.5], [-11.327, 0.0, 5.5], [-9.708, 0.001, 6.931], [-6.472, 0.001, 6.931], [-3.235, 0.001, 6.931], [-12.945, 0.001, 6.931], [-9.709, 2.29, 6.994], [-6.472, 2.29, 6.994], [-3.236, 2.29, 6.994], [-12.945, 2.29, 6.994], [-8.091, 2.289, 8.634], [-4.855, 2.289, 8.634], [-1.618, 2.289, 8.634], [-11.328, 2.289, 8.634], [-8.091, 0.0, 8.634], [-4.855, 0.0, 8.634], [-1.618, 0.0, 8.634], [-11.328, 0.0, 8.634], [-9.713, -0.009, 10.313], [-6.478, -0.009, 10.283], [-3.228, -0.009, 10.281], [0.009, -0.009, 10.308], [-9.718, 2.279, 10.274], [-6.474, 2.279, 10.244], [-3.234, 2.28, 10.242], [0.014, 2.279, 10.272], [-8.077, 2.272, 11.904], [-4.85, 2.27, 11.887], [-1.623, 2.272, 11.9], [-11.32, 2.272, 11.972], [-8.088, -0.018, 11.909], [-4.852, -0.018, 11.879], [-1.616, -0.017, 11.902], [-11.326, -0.015, 11.947], [-9.679, -0.016, 13.498], [-6.453, -0.022, 13.436], [-3.246, -0.023, 13.427], [-12.972, -0.016, 13.483], [-9.67, 2.261, 13.381], [-6.448, 2.263, 13.309], [-3.251, 2.264, 13.305], [-12.976, 2.262, 13.371], [-4.81, 4.492, 15.905], [-3.46, 6.805, 15.416], [-7.508, 4.51, 16.023], [-6.156, 6.804, 15.417], [-10.009, 4.356, 16.273], [-8.812, 6.782, 15.343], [-12.515, 4.356, 16.243], [-11.267, 6.611, 16.122], [-15.034, 4.521, 15.986], [-13.735, 6.786, 15.352], [-6.071, 5.13, 18.26], [-4.785, 7.404, 18.284], [-8.644, 5.112, 18.387], [-7.355, 7.391, 18.308], [-11.269, 5.101, 18.458], [-9.942, 7.362, 18.386], [-13.888, 5.112, 18.37], [-12.59, 7.369, 18.387], [-3.504, 5.122, 18.242], [-15.16, 7.381, 18.252], [-4.789, 4.322, 20.655], [-3.494, 6.611, 20.655], [-7.378, 4.322, 20.655], [-6.083, 6.611, 20.655], [-9.967, 4.322, 20.655], [-8.672, 6.611, 20.655], [-12.556, 4.322, 20.655], [-11.262, 6.611, 20.655], [-15.146, 4.322, 20.655], [-13.851, 6.611, 20.655], [-6.083, 5.085, 23.025], [-4.789, 7.374, 23.025], [-8.672, 5.085, 23.025], [-7.378, 7.374, 23.025], [-11.262, 5.085, 23.025], [-9.967, 7.374, 23.025], [-13.851, 5.085, 23.025], [-12.556, 7.374, 23.025], [-3.494, 5.085, 23.025], [-15.146, 7.374, 23.025]]}, "work_of_adhesion_is_capped": "The calculated work to part is larger than the metal's own work of cohesion, so the work of adhesion is the latter. The work to part is the interface's, and a margin of under about 0.1 J/m² doesn't settle which would break first.", "run_times": ["search of a film's placings with PET-MAD (88 atoms): 53 s on 16 vCPUs (AMD EPYC).", "r²SCAN+rVV10 relaxation of a slab, 5 runs (40 to 88 atoms): 26 to 312 s each on 16 vCPUs (AMD EPYC, Intel Xeon)."]}